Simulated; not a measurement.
{"formula": "Bi2O2(TeO3)", "space_group": "Aem2", "property": "vacancy", "of": {"defect": "Te vacancy", "charge": 0}, "method": {"name": "r²SCAN+rVV10 supercell, relaxed in a fixed cell", "program": "dft", "known_error": "In 25 pure metals the vacancy's energy was 0.3 eV from the measured one on average and up to 1.1 eV off, and five vacancies other than O's in compounds with a gap were 0.2 to 1.1 eV too low; no alloy or metallic compound was checked, and of magnetic compounds only two oxides, whose O vacancies were 0.3 and 0.9 eV too high."}, "notes": ["Those differ slightly, which adds to the error of any difference between the runs, and can by itself fail a check.", "It is in a supercell of 96 atoms that repeats every 11.5 Å.", "In the compound the chemical potential of Te is at most its element's, and wherever it is lower, the vacancy costs less by as much.", "Only the neutral defect was calculated, though in a crystal with a gap a charged one may cost less.", "The values leave out spin–orbit coupling.", "The remaining notes are on the crystal's structure and ground state.", "Without spin–orbit coupling, a wide gap in r²SCAN+rVV10 of an oxide of Bi is typically within about 10% of the measured edge of absorption."], "caution": "Some of these results are doubtful; see the notes after them.", "structure": {"cell": {"a": 11.542, "b": 16.442, "c": 5.497}, "sites": [["Bi", "4c", 0.1208, 0.25, 0], ["Bi", "4c", 0.3763, 0.25, 0.4822], ["Bi", "8d", 0.1088, 0.085, 0.4682], ["Te", "8d", 0.3685, 0.0797, 0.9602], ["O", "4a", 0, 0, 0.2671], ["O", "4c", 0.2095, 0.25, 0.3492], ["O", "8d", 0.0186, 0.1606, 0.1884], ["O", "8d", 0.2349, 0.0454, 0.1216], ["O", "8d", 0.2965, 0.1593, 0.7682], ["O", "8d", 0.4336, 0.1449, 0.2061]], "relaxed_in": "r²SCAN+rVV10", "starting_structure": "a measured one from the Crystallography Open Database"}, "values": {"formation_energy_with_its_atom_put_in_its_element_eV": 5.25, "the_same_with_no_atom_moved_eV": 9.18, "element_as": "trigonal Te (space group P3_121)", "change_of_net_moment_muB": 2.0}, "ground_state": {"method": "r²SCAN+rVV10", "program": "dft", "energy_above_hull_meV_per_atom": 0, "magnetic_order": "none"}, "notes_on_the_results": {"notes": ["Relaxing moves the nearest atoms: 3 O by between 1.05 Å inwards and 0.70 Å outwards. The distances that shorten by 0.4 Å or more, to under 3.6 Å, are 1 O–O from 2.79 to 1.21 Å, 1 O–Te from 2.88 to 2.09 Å, 2 O–O from 3.14 to 2.68 Å, 1 O–O from 3.53 to 3.02 Å and 1 O–O from 3.67 to 3.24 Å.", "The crystal's gap in r²SCAN+rVV10 is 2.48 eV, and the vacancy leaves 2.0 empty states in it, about 1.0 eV above the valence band. Its filled levels lie up to about 0.1 eV above the valence band.", "Many real oxides, nitrides and halides trap a hole on one or two anions beside a cation's vacancy, and a functional without exact exchange tends to spread it. So such a vacancy's empty levels may lie much deeper in the gap, and nothing here shows that it is a shallow acceptor.", "A learned potential (PET-OMat) gave DFT its first guess. It also pushed the atoms around this vacancy to look for other minima, and the lowest that it reached in that way led DFT to the form that counts. Such a search can miss a still lower one. Three further starting structures for DFT had a new bond between two of the vacancy's anions. Those gave no clearly lower form. Also relaxed: the same site from a starting structure with bonded anions, 0.30 eV higher (its largest move is O's 1.90 Å, its shortest new contact is O–O at 1.43 Å and its highest filled level lies about 0.9 eV above the valence band); the same site from a starting structure with bonded anions, 0.41 eV higher (its largest move is O's 1.86 Å, its shortest new contact is O–O at 1.43 Å and its highest filled level lies about 0.8 eV above the valence band); the same site from the undistorted crystal, 1.49 eV higher (its largest move is O's 1.04 Å and its shortest new contact is Bi–O at 2.00 Å)."]}, "run_times": {"this_property": ["The learned potential PET-OMat, relaxations of a supercell with a vacancy (95 atoms, 1 defect position): 3.4 min on 16 vCPUs (Intel Xeon).", "r²SCAN+rVV10 relaxation in a fixed cell, 8 runs (4 k-points): from 59 s (96 atoms, 7 steps) to 4.2 min (95 atoms, spin-polarised, 13 steps) on 16 vCPUs (AMD EPYC), summing to 19 min.", "r²SCAN+rVV10 single point, 13 runs: from 19 s (32 atoms, 48 k-points) to 3.0 min (95 atoms, 16 k-points, spin-polarised) on 16 vCPUs (AMD EPYC), summing to 15 min.", "r²SCAN+rVV10 single point, 3 runs (95 atoms, 4 k-points, spin-polarised): 3.5 to 11 min each on 16 vCPUs (AMD EPYC), summing to 18 min.", "Together these used 15 vCPU-hours.", "Its runs, timed or not, include those on the perfect crystal, but not any shared ones behind its element's energy."]}}